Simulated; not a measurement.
{"formula": "MgAgGa4", "space_group": "P2/m", "property": "electric field gradients and quadrupole couplings", "method": {"name": "r²SCAN", "program": "dft", "known_error": "In our tests on 74 crystals, 83 quadrupole couplings of various elements lay typically 10% from the measured ones, and within 25% four times in five, though small ones can be far off."}, "notes": ["The gradients are for atoms at rest. Vzz is the tensor's principal value of largest size. A coupling is the size of eQVzz/h, for the isotope's tabulated quadrupole moment Q (Stone, IAEA, INDC(NDS)-0833, 2021). A site's number counts its element's sites in the structure's order."], "caution": "Some of these results are doubtful; see the notes after them.", "values": {"sites": {"Mg": {"Vzz_1e21_V_per_m2": 0.41, "asymmetry": 0.09, "isotope": "25Mg", "quadrupole_coupling_size_MHz": 1.96, "highest_NQR_line_MHz": 0.586}, "Ag": {"Vzz_1e21_V_per_m2": -2.01, "asymmetry": 0.15}, "Ga1": {"Vzz_1e21_V_per_m2": 2.67, "asymmetry": 0.36, "Vzz_axis": "along b (towards a neighbouring Ga)", "isotope": "69Ga", "quadrupole_coupling_size_MHz": 11.0, "highest_NQR_line_MHz": 5.64}, "Ga2": {"Vzz_1e21_V_per_m2": 2.01, "asymmetry": 0.6, "Vzz_axis": "along b (towards a neighbouring Ga)", "isotope": "69Ga", "quadrupole_coupling_size_MHz": 8.3, "highest_NQR_line_MHz": 4.39}}}, "structure": {"cell": {"a": 3.966, "b": 3.101, "c": 8.694, "beta": 90.73}, "sites": [["Mg", "1a", 0, 0, 0], ["Ag", "1h", 0.5, 0.5, 0.5], ["Ga", "2m", 0.0003, 0, 0.6635], ["Ga", "2n", 0.4999, 0.5, 0.8232]], "relaxed_in": "r²SCAN", "starting_structure": "a calculated one from the Alexandria database"}, "ground_state": {"method": "r²SCAN", "program": "dft", "energy_above_hull_meV_per_atom": 108, "magnetic_order": "none"}, "notes_on_the_results": {"notes": ["By Löwdin's projections, Ga1's p orbital along the axis of Vzz holds 0.63 electrons, and the two across it 0.73 each on average; Ga2's p orbital along the axis of Vzz holds 0.69 electrons, and the two across it 0.80 each on average. These counts move charge from anions to cations, so they compare only between sites with like neighbours, and to about 0.03 electron. In our tests an imbalance of under 0.2 electron followed the gradient poorly.", "At Mg and Ag, a coarser mesh of k-points may change the gradient by up to a quarter, or by 0.04 × 10²¹ V/m² where it is small."]}, "run_times": {"this_property": ["r²SCAN single point with electric field gradients, 2 runs (6 atoms): 14 s (1,800 k-points) and 29 s (3,724 k-points) on 16 vCPUs (AMD EPYC).", "r²SCAN single point (6 atoms, 792 k-points): 34 s on 4 vCPUs (AMD EPYC).", "Together these used 14 vCPU-minutes."]}}